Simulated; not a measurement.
{"formula": "CsMo3I3Cl4", "space_group": "P-31c", "property": "magnetic ground state among collinear orders", "method": {"name": "r²SCAN+U+rVV10 (U = 2.7 eV on Mo)", "program": "dft", "known_error": "On oxides and halides with a U in our tests, it told rightly whether a magnet has a net moment or is an antiferromagnet in 158 of 184, missed measured ordered moments by 0.3 μB on average, and gave an order to 10 of 11 that really have none. Its competing phases and elements may have used any of our builds. Put on one zero, their energies agreed within 0.13 meV per atom in nine of ten, but about one magnetic run in fifty ended in another state."}, "notes": ["The values leave out spin–orbit coupling.", "In our tests on five chlorides and bromides, the gap in r²SCAN with a U was up to 1.5 eV too narrow.", "With spin–orbit coupling a gap in r²SCAN+U+rVV10 is usually too narrow, so it needn't be nearer the real one than the gap without."], "caution": "Some of these results are doubtful; see the notes after them.", "structure": {"cell": {"a": 10.381, "c": 15.657}, "sites": [["Cs", "2b", 0, 0, 0], ["Cs", "2c", "1/3", "2/3", 0.25], ["Mo", "12i", 0.1876, 0.5226, 0.6823], ["I", "12i", 0.0495, 0.3582, 0.0856], ["Cl", "4f", "1/3", "2/3", 0.5562], ["Cl", "12i", 0.0583, 0.3865, 0.816]], "relaxed_in": "r²SCAN+U+rVV10 (U = 2.7 eV on Mo)", "starting_structure": "a calculated one from the Materials Cloud three-dimensional crystals database, as copied in the data set Massive Atomic Diversity"}, "values": {"magnetic_order": "none", "kind_of_order_is_decided_in_this_method": true, "net_moment_μB_per_formula_unit": 0.0}, "ground_state": {"method": "r²SCAN+U+rVV10", "program": "dft", "energy_above_hull_meV_per_atom": 280}, "notes_on_the_results": {"notes": ["The lowest calculated mixture of competing phases rests on the fitted energy of Mo, with which that metal's compounds are usually off by 0.1 eV for each of its atoms, and seldom by over 0.3. Alloys and other metal-rich compounds of Mo are left out in r²SCAN+U+rVV10, and one of them might lower the mixture.", "No moments survive from a start with parallel spins.", "A U works against bonds between atoms of Mo or W, and favours moments in their place. In our tests on real crystals that kept such bonds, the U raised the energies above the hull of four oxides of the type A₂Mo₃O₈ by 90 to 125 meV per atom, but those of two other oxides by under 40. There are such bonds in this crystal, whose energy above the hull may therefore be much too high, unless the competing phases have them too.", "The ground state's band edges weren't searched for again with spin–orbit coupling, so its gap with that may be too wide."]}}